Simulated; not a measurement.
{"formula": "EuGa2Si2O8", "space_group": "P-3", "property": "relaxed structure and formation energy", "method": {"name": "r²SCAN", "program": "dft", "known_error": "On oxides and halides in our tests, it missed measured formation enthalpies by 0.07 eV per atom and volumes by 1% on average. Its competing phases and elements may have used any of our builds. Put on one zero, their energies agreed within 0.13 meV per atom in nine of ten, but about one magnetic run in fifty ended in another state."}, "notes": ["A learned potential took the relaxation's first steps, and DFT finished it. No distortion of lower symmetry was looked for, except any that an order of spins or orbitals brings, so the crystal may be unstable against one.", "The hull is built from a list of measured and predicted phases of these elements, in the same method. Most of those were relaxed by a learned potential and then loosely by DFT, which in a few left the potential's cell as it was.", "A label such as O1 counts that element's sites, in the structure's order.", "Our list of phases has no other structure of this formula, so none was compared.", "r²SCAN can make the volume of a compound of divalent Eu 5% too small.", "r²SCAN can choose the wrong magnetic order in a metal."], "caution": "Some of these results are doubtful; see the notes after them.", "values": {"formation_energy_eV_per_atom": -2.737, "energy_above_hull_meV_per_atom": 1, "cohesive_energy_eV_per_atom": 5.81, "band_gap_eV": 0.0, "states_at_fermi_level_per_eV_per_atom": 0.08, "unenhanced_sommerfeld_coefficient_mJ_per_K2_per_mol_of_atoms": 0.2, "density_g_per_cm3": 4.28, "volume_Å3_per_atom": 14.19, "magnetic_order": "ferromagnetic", "kind_of_order_is_decided_in_this_method": false, "net_moment_μB_per_formula_unit": 7.0, "dimensions_of_bonding": 3, "is_polar": false, "nearest_neighbours_Å": {"Si–O": 1.58, "Ga–O": 1.78, "Eu–O": 2.57}, "neighbours": {"Eu": "6 O at 2.57 Å [EuO₆ octahedron]", "Ga": "4 O (1 at 1.78 and 3 at 1.85 Å) [GaO₄ tetrahedron, angles 106 to 113°]", "Si": "4 O (1 at 1.58 and 3 at 1.64 Å) [SiO₄ tetrahedron]", "O1": "1 Si at 1.58 Å and 1 Ga at 1.78 Å (Si–O–Ga 180°)", "O2": "1 Si at 1.64 Å, 1 Ga at 1.85 Å (Si–O–Ga 121°) and 1 Eu at 2.57 Å"}, "shortest_distances_of_other_pairs_Å": {"Ga–Si": 3.03, "Eu–Si": 3.7, "Eu–Ga": 3.78}, "lowest_mixture_of_other_formulas": [{"formula": "SiO2", "space_group": "P3_221", "share_of_atoms": 0.323, "formation_energy_eV_per_atom": -3.021, "structure_is_from": "the Materials Project"}, {"formula": "Eu5Si3O13", "space_group": "P6_3/m", "share_of_atoms": 0.323, "formation_energy_eV_per_atom": -3.287, "structure_is_from": "the Materials Project"}, {"formula": "Ga2O3", "space_group": "C2/m", "share_of_atoms": 0.231, "formation_energy_eV_per_atom": -2.087, "structure_is_from": "the Materials Project"}, {"formula": "GaO", "space_group": "Pbca", "share_of_atoms": 0.123, "formation_energy_eV_per_atom": -1.769, "structure_is_from": "our own calculations"}], "energy_above_that_mixture_meV_per_atom": 1}, "structure": {"cell": {"a": 5.247, "c": 7.74}, "sites": [["Eu", "1a", 0, 0, 0], ["Ga", "2d", "1/3", "2/3", 0.2914], ["Si", "2d", "1/3", "2/3", 0.7255], ["O", "2d", "1/3", "2/3", 0.5208], ["O", "6g", 0.0199, 0.4041, 0.8024]], "relaxed_in": "r²SCAN", "before_relaxation": {"source": "a calculated one, made by putting other elements into a structure from the Materials Project or the Crystallography Open Database and relaxing it with the learned potential PET-OMat", "space_group": "P-3", "cell": {"a": 5.284, "c": 7.866}, "sites": [["Eu", "1a", 0, 0, 0], ["Ga", "2d", "1/3", "2/3", 0.2936], ["Si", "2d", "1/3", "2/3", 0.7247], ["O", "2d", "1/3", "2/3", 0.5217], ["O", "6g", 0.0207, 0.3997, 0.8015]]}}, "notes_on_the_results": {"notes": ["The states at the Fermi level are averaged over about 0.1 eV. Its bands overlap so little that this average may be what gives it most of them, so they and the Sommerfeld coefficient are only rough.", "Through its 6 O, Eu shares corners with 6 Ga and 6 Si. Through its 4 O, Ga shares corners with 3 Eu and 4 Si. Through its 4 O, Si shares corners with 3 Eu and 4 Ga.", "The formation energy is relative to distorted bcc Eu (antiferromagnetic in r²SCAN), α-Ga, diamond Si and O₂ molecules.", "Going by its formulas, the lowest mixture of competing phases holds more trivalent Eu than the crystal does. r²SCAN binds that ion too weakly, and so puts the crystal too low against that mixture.", "The magnetic order is undecided, since the lowest states are too close to rank with confidence.", "Any gap is under 0.05 eV, as the valence and conduction bands touch or nearly do. r²SCAN puts europium's filled 4f states too high, which often closes a gap, and then makes its magnetic order unreliable. In that functional the crystal's electrons nearly fill whole bands, so the real one may well be a semiconductor."]}, "run_times": {"relaxation_and_ground_state": ["The learned potential PET-OMat, first guess at the structure, which DFT may not use (13 atoms): 9 s on 4 vCPUs (Intel Xeon).", "r²SCAN single point, 4 runs (13 atoms, spin-polarised): from 14 s (48 k-points) to 32 s (144 k-points, light settings) on 4 vCPUs (Intel Xeon), summing to 82 s.", "r²SCAN single point, 6 runs (spin-polarised): from 5 s (13 atoms, 81 k-points, light settings) to 17 s (13 atoms, 648 k-points) on 16 vCPUs, summing to 71 s.", "r²SCAN relaxation, 3 runs (13 atoms, spin-polarised): from 19 s (192 k-points, 5 steps) to 68 s (560 k-points, 2 steps) on 16 vCPUs (Intel Xeon), summing to 2.4 min.", "r²SCAN single point with band energies, 3 runs (13 atoms, 648 k-points, spin-polarised): from 16 s (bands at 41 k-points) to 27 s (bands at 234 k-points) on 16 vCPUs, summing to 65 s.", "Together these used 80 vCPU-minutes."]}}